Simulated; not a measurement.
{"formula": "Ba3P3O10Cl", "space_group": "Pca2_1", "property": "an insulator's quasiparticle gap, with spin–orbit coupling", "method": {"name": "G₀W₀ with spin–orbit coupling, starting from the crystal as relaxed in r²SCAN", "program": "dft", "run_in": "G₀W₀ with spin–orbit coupling", "as_run": ["G₀W₀ from r²SCAN, by the DFT code, on the structure that r²SCAN relaxed in the DFT code, with the screening's full dependence on frequency and without phonons. Each band edge is then moved as spin–orbit coupling moves it in r²SCAN."], "by_quantity": ["band gap, least direct gap: G₀W₀ from r²SCAN, plus r²SCAN's shift by spin–orbit coupling"], "in_general": "One step of many-body perturbation theory corrects the band edges, usually r²SCAN's. With elements beyond Ni, each then moves as spin–orbit coupling moves it in r²SCAN. Excitons and phonons are left out. On 23 heavy-atom crystals it missed measured gaps by 0.2 eV on average and 0.9 at worst, mostly too wide. Beyond those, CsF's was 0.8 too narrow. Copper's filled d levels make gaps about 1 eV too narrow, probably partly because our basis is incomplete. The DFT code calculates the quasiparticle levels, and r²SCAN's with and without the coupling. Our own scripts extrapolate the first in plane waves and k-points, interpolate them onto the crystal's denser bands, and add the coupling's effect.", "caveats": ["Leaving out phonons usually makes such a gap too wide, but G₀W₀ itself can fall short here, and the two errors then partly cancel: against measured gaps with the phonons' narrowing removed, G₀W₀ from r²SCAN was 0.3 eV too narrow in MgO and 0.9 in LiF.", "No parameter was fitted to measurement, but r²SCAN is G₀W₀'s usual start here because it came nearest to measured gaps in tests, which may have included this crystal."]}, "notes": ["G₀W₀ from r²SCAN, by the DFT code, on the structure that r²SCAN relaxed in the DFT code, with the screening's full dependence on frequency and without phonons. Each band edge is then moved as spin–orbit coupling moves it in r²SCAN.", "Leaving out phonons usually makes such a gap too wide, but G₀W₀ itself can fall short here, and the two errors then partly cancel: against measured gaps with the phonons' narrowing removed, G₀W₀ from r²SCAN was 0.3 eV too narrow in MgO and 0.9 in LiF."], "values": {"band_gap_by_G₀W₀_plus_r²SCAN's_shift_by_spin–orbit_coupling_in_eV": 8.42, "least_direct_gap_by_G₀W₀_plus_r²SCAN's_shift_by_spin–orbit_coupling_in_eV": 8.42, "excess_of_the_least_direct_gap_over_the_band_gap_by_G₀W₀_plus_r²SCAN's_shift_by_spin–orbit_coupling_in_eV": 0}, "structure": {"cell": {"a": 14.265, "b": 5.607, "c": 14.203}, "sites": [["Ba", "4a", 0.0582, 0.0126, 0], ["Ba", "4a", 0.1838, 0.5013, 0.4265], ["Ba", "4a", 0.2027, 0.9981, 0.7127], ["P", "4a", 0.0327, 0.4997, 0.6537], ["P", "4a", 0.0833, 0.5132, 0.8605], ["P", "4a", 0.1789, 0.4904, 0.1306], ["O", "4a", 0.0085, 0.5159, 0.9361], ["O", "4a", 0.0243, 0.5377, 0.7637], ["O", "4a", 0.0484, 0.2415, 0.6315], ["O", "4a", 0.0686, 0.4099, 0.1247], ["O", "4a", 0.0988, 0.6769, 0.6103], ["O", "4a", 0.1381, 0.2809, 0.8577], ["O", "4a", 0.1469, 0.731, 0.8652], ["O", "4a", 0.1864, 0.7347, 0.0854], ["O", "4a", 0.2096, 0.4855, 0.2322], ["O", "4a", 0.2219, 0.2904, 0.072], ["Cl", "4a", 0.1204, 0.9979, 0.3605]], "relaxed_in": "r²SCAN", "starting_structure": "a measured one from the Crystallography Open Database"}, "notes_on_the_results": {"notes": ["Band gap in G₀W₀, with spin–orbit coupling: 8.42 eV, direct, at Γ. Without the coupling the band gap is 8.42 eV. The steps and the error that follow are of that gap.", "In r²SCAN, G₀W₀'s two edge states lie 6.02 eV apart. With bare exact exchange in place of r²SCAN's exchange and correlation they would lie 15.2 eV apart, so screening takes back 6.7 eV. The quasiparticles' weights Z are 0.80 at the top and 0.87 at the bottom.", "Convergence: 6 k-points, with the screening and the empty bands cut off at 100 eV, give an unconverged 7.82 eV. Extrapolating the mesh, from 3 and 6 points, changes that by −0.01 eV. Extrapolating the basis, by runs with harder PAW files and cutoffs of up to 260 eV on a coarser mesh, and by a remainder that is fitted to higher cutoffs in small cells, changes it by +0.61 eV. The numerical error is about ±0.10 eV, mostly from the basis."], "on_the_method": {"caveats": ["The numerical error is about ±0.10 eV, mostly from the basis."], "uncertainty_of_the_calculation": {"band gap": "0.1 eV"}}}, "run_times": {"this_calculation": ["G₀W₀@r²SCAN quasiparticle energies with their ground state, 5 runs (68 atoms): from 1.8 min (2 k-points, 2,999 bands, 105 eV screening cutoff) to 20 min (2 k-points, 11,038 bands, 260 eV screening cutoff) on 60 vCPUs (AMD EPYC), summing to 36 min.", "G₀W₀@r²SCAN quasiparticle energies with their ground state (68 atoms, 2 k-points, 2,803 bands, 100 eV screening cutoff): 88 s on 16 vCPUs (AMD EPYC).", "r²SCAN single point with band energies (68 atoms, 8 k-points, bands at 2 k-points): 53 s on 16 vCPUs (Intel Xeon).", "r²SCAN+SOC single point with band energies (68 atoms, 8 k-points, with a search for the band edges over many further k-points): 4.4 min on 16 vCPUs (AMD EPYC).", "Together these used 37 vCPU-hours."]}}